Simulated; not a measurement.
{"formula": "Mg6PtGa2", "space_group": "P-62m", "property": "orbital make-up of the electronic states", "method": {"name": "r²SCAN, with Löwdin's projections of the states", "program": "our DFT code", "known_error": "In our tests on 61 crystals, our DFT code and VASP agreed within 0.05 eV on a centre and 1 point on a share nine times in ten, but another choice of orbitals often changes a share by 10 to 60% of itself, and typically moves a centre by 0.1 eV, or by 0.3 for an early metal's d and 0.7 for a metal's p."}, "notes": ["Our DFT code projects the states on free atoms' orbitals, made orthogonal by Löwdin's method, and our own script averages over energy, so counts and shares are approximate.", "A shell's centre is the mean energy of the middle 80% of its filled states, over all its element's atoms, and its marks are the means around their 10% and 90% points. Its count includes its share of the bonds, so a formally empty shell has one too.", "Energies are from the Fermi level, and states are counted down to −12 eV, or −17 for Ga 4s and Ga 4p. A shell may have gaps between its marks, so its centre is a mean and needn't be a level. Weight in a distant band can pull a mark far out, and the centre too.", "Densities of states are of both spins, and are converged to about 5%, except beside narrow peaks and in dips. Those at the Fermi level are averaged over about 0.1 eV, so beside a steep edge they take in its tail.", "These states are calculated without spin–orbit coupling, which would split Pt 5d."], "caution": "Some of these results are doubtful; see the notes after them.", "structure": {"cell": {"a": 7.747, "c": 3.303}, "sites": [["Mg", "3f", 0.3755, 0, 0], ["Mg", "3g", 0.7319, 0, 0.5], ["Pt", "1a", 0, 0, 0], ["Ga", "2d", "1/3", "2/3", 0.5]], "relaxed_in": "r²SCAN", "starting_structure": "a calculated one from the Alexandria database"}, "values": {"filled_shells": {"Pt 5d": {"electrons_per_atom": 9.5, "centre_eV": -3.46, "lower_mark_eV": -4.3, "upper_mark_eV": -2.3}, "Ga 4s": {"electrons_per_atom": 1.7, "centre_eV": -6.1, "lower_mark_eV": -8.4, "upper_mark_eV": -2.0}, "Ga 4p": {"electrons_per_atom": 3.3, "centre_eV": -2.49, "lower_mark_eV": -5.6, "upper_mark_eV": -0.5}}, "states_at_the_fermi_level_per_eV_per_atom": 0.35, "mean_states_per_eV_per_atom_in_ranges_from_the_fermi_level": {"−1.5 to 0 eV": 0.35, "−0.3 to 0 eV": 0.32, "0 to 0.3 eV": 0.32, "0 to 1.5 eV": 0.3}, "shares_at_the_fermi_level_percent": {"Ga 4p": 42, "Pt 5d": 5, "Ga 4s": 3, "the rest": 50}, "states_at_the_fermi_level_per_eV_per_atom_of_its_element": {"Pt 5d": 0.15, "Ga 4s": 0.042, "Ga 4p": 0.68}}, "ground_state": {"method": "r²SCAN", "program": "our DFT code", "energy_above_hull_meV_per_atom": 19, "magnetic_order": "none"}, "notes_on_the_results": {"notes": ["Within 1.5 eV of the Fermi level the density of states, per eV and atom and averaged over about 0.1 eV, is highest (0.43) at −0.80 eV. Within 1.5 eV of the Fermi level it is lowest (0.23) at +1.20 eV.", "The rest of the states lies in shells that aren't named, such as most elements' outer s, or in no orbital, as between the atoms. At the Fermi level it is so large that the named shells are a poor description. Most metals' empty p shells aren't projected on, so their neighbours' counts and shares take in part of that weight."]}, "run_times": {"this_property": ["Our DFT code, r²SCAN single point with density of states (9 atoms, 396 k-points, 2,000-point k-mesh for the density of states): 21 s on 16 vCPUs (AMD EPYC)."]}}